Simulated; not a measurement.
{"formula": "PbCdCoO4", "space_group": "Imma", "property": "electric field gradients and quadrupole couplings", "method": {"name": "r²SCAN+U (U = 2.3 eV on Co)", "program": "dft", "known_error": "In our tests on 74 crystals, none a known magnet or with a U, 83 quadrupole couplings lay typically 10% from the measured ones, but small ones can be far off, and in four salts with nearly degenerate d orbitals Fe's Mössbauer splittings were mostly 1.6 to 3 times too large."}, "notes": ["The gradients are for atoms at rest. Vzz is the tensor's principal value of largest size. A coupling is the size of eQVzz/h, for the isotope's tabulated quadrupole moment Q (Stone, IAEA, INDC(NDS)-0833, 2021). A site's number counts its element's sites in the structure's order.", "Spin–orbit coupling is left out, which can move the gradients at and beside Pb. In our tests it moved some heavy elements' by next to nothing, and Bi's in Bi₂Se₃ by over half.", "We haven't compared a gradient at Pb with measurement, so the known error doesn't cover it.", "The gradients are those of the magnetic state, whose order, uneven filling of the orbitals or slight distortion can give a site a gradient or an asymmetry that the structure's symmetry forbids. Where it makes a site's atoms differ, the largest is given. An NQR line leaves out the hyperfine field of that order, which would split it.", "The remaining notes are on the crystal's structure and ground state.", "In our tests on oxides, the gap in r²SCAN with a U missed measured ones by 0.5 eV on average, and was about as often too wide as too narrow.", "r²SCAN+U can choose the wrong magnetic order, or give one to a crystal that really has none."], "caution": "Some of these results are doubtful; see the notes after them.", "values": {"sites": {"Pb": {"Vzz_1e21_V_per_m2": -19.3, "asymmetry": 0.67}, "Cd": {"Vzz_1e21_V_per_m2": 2.65, "asymmetry": 0.77}, "Co": {"Vzz_1e21_V_per_m2": -10.4, "asymmetry": 0.67, "Vzz_axis": "at 69° to its shortest bond (to O)", "isotope": "59Co", "quadrupole_coupling_size_MHz": 106, "highest_NQR_line_MHz": 21.6}, "O1": {"Vzz_1e21_V_per_m2": 5.4, "asymmetry": 0.82, "isotope": "17O", "quadrupole_coupling_size_MHz": 3.34, "highest_NQR_line_MHz": 0.911}, "O2": {"Vzz_1e21_V_per_m2": -3.36, "asymmetry": 0.58, "isotope": "17O", "quadrupole_coupling_size_MHz": 2.08, "highest_NQR_line_MHz": 0.59}}}, "structure": {"cell": {"a": 6.287, "b": 6.616, "c": 9.096}, "sites": [["Pb", "4a", 0, 0, 0], ["Cd", "4e", 0, 0.25, 0.6411], ["Co", "4c", 0.25, 0.25, 0.25], ["O", "8h", 0, 0.0341, 0.2347], ["O", "8i", 0.2322, 0.25, 0.0129]], "relaxed_in": "r²SCAN+U (U = 2.3 eV on Co)", "starting_structure": "a calculated one from the Alexandria database"}, "ground_state": {"method": "r²SCAN+U", "program": "dft", "energy_above_hull_meV_per_atom": 46, "magnetic_order": "antiferromagnetic"}, "notes_on_the_results": {"notes": ["By Löwdin's projections, Co's d orbitals hold 7.21 electrons, and dxy + dx²−y² − (dxz + dyz)/2 − dz² is −0.40, with z along the axis of Vzz. These counts move charge from anions to cations, so they compare only between sites with like neighbours, and to about 0.03 electron. A positive imbalance makes Vzz more positive, but uneven p orbitals, which aren't counted, often outweigh it.", "Where the asymmetry is near 1, Vzz's sign and axis say little.", "The remaining notes are on the crystal's structure and ground state.", "The electrons with a U may settle in several states, and this is the lowest that a search found in this cell.", "The ground state's band edges weren't searched for again with spin–orbit coupling, so its gap with that may be too wide."]}, "run_times": {"this_property": ["r²SCAN+U single point with electric field gradients (28 atoms, 256 k-points, spin-polarised): 81 s on 16 vCPUs (Intel Xeon).", "r²SCAN+U single point (28 atoms, 256 k-points, spin-polarised): 2.7 min on 16 vCPUs (Intel Xeon).", "Together these used 65 vCPU-minutes."]}}